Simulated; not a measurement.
{"formula": "La5Si2BO13", "space_group": "Pm", "property": "spin–orbit splittings at the band edges", "method": {"name": "r²SCAN with spin–orbit coupling", "program": "dft", "known_error": "In our tests on 11 semiconductors with no atom heavier than tellurium, r²SCAN's split-off energies were typically 5% under the measured ones (in Carrier and Wei, arXiv:cond-mat/0403409), while its gaps are usually too narrow, and its spin splittings have had only one test against measurement (Sakano et al., arXiv:1205.3005)."}, "notes": ["The bands, and so the gap, were made self-consistent with spin–orbit coupling, with no atom moved.", "Coordinates of k are in the reciprocal axes of the conventional cell.", "The remaining notes are on the crystal's structure and ground state.", "The gap in r²SCAN is typically 20 to 30% too narrow, by our tests."], "structure": {"cell": {"a": 9.532, "b": 7.235, "c": 9.552, "beta": 119.79}, "sites": [["La", "1a", 0, 0, 0], ["La", "1a", 0.2045, 0, 0.7482], ["La", "1a", 0.4925, 0, 0.242], ["La", "1b", 0.2357, 0.5, 0.2309], ["La", "1b", 0.4816, 0.5, 0.9836], ["La", "1b", 0.987, 0.5, 0.7752], ["La", "2c", 0.5872, 0.2482, 0.6713], ["La", "2c", 0.9033, 0.2518, 0.3283], ["Si", "1a", 0.2735, 0, 0.4053], ["Si", "1a", 0.6016, 0, 0.9648], ["Si", "1b", 0.2077, 0.5, 0.5978], ["Si", "1b", 0.6444, 0.5, 0.3704], ["B", "1a", 0.8347, 0, 0.6261], ["B", "1b", 0.8706, 0.5, 0.0316], ["O", "1a", 0.0781, 0, 0.3267], ["O", "1a", 0.2437, 0, 0.005], ["O", "1a", 0.3679, 0, 0.6011], ["O", "1a", 0.6533, 0, 0.5385], ["O", "1a", 0.7064, 0, 0.8729], ["O", "1a", 0.7216, 0, 0.1587], ["O", "1a", 0.8981, 0, 0.5121], ["O", "1b", 0.1116, 0.5, 0.4014], ["O", "1b", 0.2424, 0.5, 0.9933], ["O", "1b", 0.4021, 0.5, 0.6736], ["O", "1b", 0.5701, 0.5, 0.4895], ["O", "1b", 0.7567, 0.5, 0.8525], ["O", "1b", 0.7804, 0.5, 0.123], ["O", "1b", 0.8406, 0.5, 0.4707], ["O", "2c", 0.1453, 0.318, 0.651], ["O", "2c", 0.3331, 0.1821, 0.348], ["O", "2c", 0.4879, 0.182, 0.906], ["O", "2c", 0.5901, 0.319, 0.2537], ["O", "2c", 0.8906, 0.1686, 0.7346], ["O", "2c", 0.9766, 0.3308, 0.0794]], "relaxed_in": "r²SCAN", "starting_structure": "a calculated one from the Materials Project"}, "values": {"r²SCAN_gap_without_the_coupling_eV": 4.88, "r²SCAN_gap_with_the_coupling_eV": 4.88, "valence_top_at": "zone-boundary point k = (0, 0, 0.5)", "conduction_bottom_at": "Γ", "valence_spin_splitting_meV": 0, "valence_spin_splitting_coefficient_α_eV_Å": "under 0.05", "conduction_spin_splitting_meV": 0, "conduction_spin_splitting_coefficient_α_eV_Å": "under 0.05"}, "ground_state": {"method": "r²SCAN", "program": "dft", "energy_above_hull_meV_per_atom": 5, "magnetic_order": "none"}, "notes_on_the_results": {"notes": ["Without the coupling, neither edge is a threefold level that lies clear of the other bands, so no split-off energy is given.", "Spins at the valence edge: the band's two branches lie within 1 meV of each other. Near the zone-boundary point k = (0, 0, 0.5) they have no splitting that is linear in k, or one with a coefficient under 0.05 eV Å. The fit gives about 0.047, which is too small to be resolved here.", "Spins at the conduction edge: the band's two branches lie within 1 meV of each other. Near Γ they have no splitting that is linear in k, or one with a coefficient under 0.05 eV Å. The fit gives about 0.016, which is too small to be resolved here."]}, "run_times": {"this_property": ["r²SCAN+SOC single point with band energies (42 atoms, 24 k-points, with a search for the band edges over many further k-points): 5.5 min on 16 vCPUs (AMD EPYC)."]}}